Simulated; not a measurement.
{"film": "amorphous In–Ga–Zn oxide (In:Ga:Zn = 10:1:1)", "defect": "an oxygen vacancy", "method": "Plane-wave PAW DFT in VASP 6.6.1, with the potentials In_d, Ga_d_GW, Zn, O and H, at 450 eV, in a periodic amorphous cell of about 72 metal atoms, made self-consistent at the one k-point (¼, ¼, ¼). Each run begins with a rough one in PBEsol, which in a charged cell gives a BRMIX warning, as it starts from neutral atoms. Every run is a single point at a structure that r²SCAN relaxed in our DFT code, in a cell that a learned potential had quenched. A defect's structure is a minimum from a search about one site. It needn't be the lowest there, nor its charge the stable one. The cell has one defect for about 100 O, and a uniform background cancels any charge. Its O are matched to the perfect film's by the least movement, which also names any vacant site, and a distance from the defect is from the nearest of that site and its H. The O K edge is the absorption of X-rays by one O's 1s electron, in the dipole approximation, as the mean of three polarisations. The cell is made self-consistent, without spin, with a whole 1s electron or half of one taken from that O and from the cell, in the meta-GGA r²SCAN or LAK. With that density held, the empty levels are found at four special k-points. A line's energy is its level, plus the cost in total energy of the whole hole in the same functional, plus one constant for each method, which puts crystalline ZnO's highest peak at 537.6 eV, the median of seven published spectra, which span 1.1 eV. Lines are Gaussians, 1 eV wide at half height, and there are no vibrations or excitations of a second electron. Everything is for 528 to 548 eV. The edge is where the cross-section first reaches 0.25 Mb, the mean energy is weighted by it, and a peak is a maximum that stands out by 3% of the highest. An initial-state shift is the depth of r²SCAN's 1s level with no hole, less the mean in the perfect cell. For that, the levels of the half of the atoms that lie furthest from the defect are aligned with the perfect cell's. The O is the hydroxyl's, or at a vacancy the one within 4 Å whose level the vacancy changes most, up or down. It's compared with the O at the same site of the perfect film. A film's spectrum would be the mean over all its O. The initial-state shifts aren't corrected for the charged defect's periodic images or background. In, Ga and Zn count as bonded to O within 2.65, 2.35 and 2.5 Å, and to H within 2.45, 2.2 and 2.25, and H to O within 1.3.", "film's_making": "The film is modelled by 7 cubic, periodic and stoichiometric cells of 177 atoms, with no surface and no hydrogen of their own. A learned potential cooled each from a melt, at 30 K/ps from 1,900 to 700 K, at no pressure. Most compositions were cooled more slowly, but those like this one then tend to crystallise. 1 more of this film's cells was dropped for beginning to crystallise. r²SCAN relaxed the cells to zero pressure, though a cube keeps a shear stress of about 1 GPa, and aged them: it put a vacancy (neutral, and +2) or a proton at each O, or a hydride beside each metal atom, relaxed, undid that and relaxed again, and kept any form that was over 0.04 eV lower with no O–O or metal–metal bond. A wider search can still find lower ones. A sputtered or ALD film isn't made so, and its structure may differ.", "known_errors": "At three sites in r²SCAN with a whole hole, a 3×3×3 mesh in place of the four k-points changed the cross-section by 1% on average, and moved the edge and peaks by at most 0.1 eV, though a faint peak can come or go. No larger cell was tried, and no second code has repeated a spectrum.", "lab_check": "Six measured peaks of crystalline β-Ga₂O₃, In₂O₃ and Mg(OH)₂ were compared with our nearest ones. On the scale that we had fixed beforehand, from the highest peaks of ZnO and MgO, r²SCAN's with a whole hole were 1.0 eV off on average, or 30% of the peaks' spacing, which misses our bar of 15%. That matched different peaks of MgO, so after seeing the spectra we set the scale here on ZnO alone. On it the miss is 0.5 eV (15%) with a whole hole in either functional, which is no fresh test. Half a hole does as well on the oxides, but gives no separate first peak in the hydroxide. The heights weren't checked, and we found no measured spectrum of a film like these or of a defect.", "series": "O K edges: oxygen vacancies in amorphous In–Ga–Zn oxide (In:Ga:Zn = 10:1:1)", "cell": {"name": "cell 4, site 117", "atoms_with_no_defect": "In60 Ga6 Zn6 O105", "side_Å": 13.36, "film's_density_g/cm³": 6.57}, "charge": "+2", "metals_about_the_vacant_site_in_the_perfect_film": "In3", "atoms_within_4_Å_of_the_defect_or_described_below,_by_their_numbers_in_this_cell,_xyz_in_Å": "the vacant site: 0.00 0.00 0.00; O 89: 1.91 -0.80 -0.80; In 51: 1.25 -1.54 1.09; In 33: 1.17 1.27 -1.77; O 103: 1.98 2.07 -0.07; O 173: -2.15 1.62 -1.08; O 79: -0.11 0.25 -2.93; In 59: -1.87 2.16 0.86; O 98: -0.42 -1.83 2.34; O 93: 0.26 -3.00 -0.48; O 112: -2.46 0.51 1.95; In 44: -2.12 0.04 -2.40; O 150: -2.43 -1.64 -1.34; O 156: -0.20 2.97 1.65; In 10: 1.12 -2.36 -2.28; Ga 61: -1.88 -0.95 2.92; O 154: 2.68 -0.55 2.39; Ga 65: 1.55 3.43 1.10", "O": "atom 103", "is": "the most changed O within 4 Å", "neighbours_(and_how_many_O_each_metal_has)": "Ga at 1.85 Å (4 O), In at 2.04 Å (5 O), In at 2.22 Å (5 O)", "from_the_defect_Å": 2.87, "in_the_perfect_film": "Ga at 1.83 Å (4 O), In at 2.11 Å (5 O), In at 2.14 Å (6 O)", "moved_from_there_Å": 0.17, "initial-state_shift_in_r²SCAN_eV": 0.47, "of_which_the_change_from_the_perfect_film_eV": 0.43, "absorption_in_the_perfect_film": {"cross-section_in_Mb_at_every_0.5_eV_from_528_eV": {"r²SCAN, whole hole": "0.00 0.00 0.00 0.00 0.00 0.01 0.05 0.14 0.32 0.53 0.77 0.99 1.04 0.92 0.74 0.66 0.64 0.67 0.70 0.66 0.64 0.65 0.67 0.68 0.69 0.62 0.53 0.48 0.47 0.48 0.46 0.39 0.32 0.29 0.28 0.27 0.25 0.26 0.26 0.26 0.28", "r²SCAN, half a hole": "0.00 0.00 0.00 0.00 0.01 0.04 0.10 0.20 0.31 0.45 0.65 0.85 1.03 1.02 0.91 0.80 0.74 0.78 0.77 0.75 0.77 0.80 0.82 0.87 0.89 0.79 0.71 0.67 0.66 0.63 0.54 0.45 0.39 0.37 0.35 0.31 0.30 0.29 0.29 0.30 0.31", "LAK, whole hole": "0.00 0.00 0.00 0.00 0.00 0.02 0.06 0.16 0.34 0.53 0.77 0.99 1.03 0.89 0.69 0.63 0.63 0.67 0.69 0.64 0.61 0.62 0.63 0.66 0.67 0.61 0.52 0.48 0.46 0.47 0.45 0.38 0.32 0.29 0.27 0.26 0.25 0.26 0.25 0.25 0.27"}, "peaks_in_eV_(and_Mb)": {"r²SCAN, whole hole": "533.9 (1.05), 536.9 (0.71), 539.8 (0.69)", "r²SCAN, half a hole": "534.2 (1.05), 536.7 (0.79), 539.8 (0.90)", "LAK, whole hole": "533.8 (1.04), 536.9 (0.70), 539.8 (0.67)"}, "edge_eV": {"r²SCAN, whole hole": 531.81, "r²SCAN, half a hole": 531.74, "LAK, whole hole": 531.78}, "mean_energy_eV": {"r²SCAN, whole hole": 538.32, "r²SCAN, half a hole": 538.63, "LAK, whole hole": 538.3}}, "absorption_with_the_defect": {"cross-section_in_Mb_at_every_0.5_eV_from_528_eV": {"r²SCAN, whole hole": "0.00 0.00 0.00 0.00 0.01 0.07 0.16 0.31 0.55 0.72 0.75 0.70 0.72 0.72 0.63 0.55 0.61 0.69 0.71 0.73 0.78 0.76 0.70 0.62 0.56 0.55 0.54 0.52 0.52 0.47 0.44 0.45 0.41 0.35 0.32 0.28 0.26 0.26 0.26 0.25 0.25", "r²SCAN, half a hole": "0.00 0.00 0.00 0.01 0.03 0.09 0.20 0.39 0.57 0.71 0.75 0.74 0.76 0.74 0.68 0.67 0.72 0.73 0.74 0.83 0.87 0.86 0.86 0.79 0.74 0.74 0.74 0.74 0.66 0.56 0.55 0.54 0.48 0.44 0.39 0.33 0.31 0.31 0.29 0.28 0.28", "LAK, whole hole": "0.00 0.00 0.00 0.00 0.02 0.10 0.19 0.34 0.56 0.69 0.69 0.67 0.72 0.70 0.62 0.56 0.61 0.68 0.71 0.72 0.76 0.72 0.66 0.60 0.54 0.52 0.51 0.51 0.51 0.47 0.43 0.43 0.39 0.34 0.30 0.27 0.25 0.25 0.26 0.25 0.25"}, "peaks_in_eV_(and_Mb)": {"r²SCAN, whole hole": "532.8 (0.75), 534.2 (0.73), 538.1 (0.79)", "r²SCAN, half a hole": "534.0 (0.76), 538.8 (0.87)", "LAK, whole hole": "532.7 (0.70), 534.2 (0.72), 538.0 (0.76)"}, "edge_eV": {"r²SCAN, whole hole": 531.33, "r²SCAN, half a hole": 531.15, "LAK, whole hole": 531.25}, "mean_energy_eV": {"r²SCAN, whole hole": 538.35, "r²SCAN, half a hole": 538.57, "LAK, whole hole": 538.3}}, "change_from_the_perfect_film_eV": {"edge": {"r²SCAN, whole hole": -0.49, "r²SCAN, half a hole": -0.6, "LAK, whole hole": -0.53}, "mean energy": {"r²SCAN, whole hole": 0.03, "r²SCAN, half a hole": -0.06, "LAK, whole hole": -0.01}}, "run_times": ["r²SCAN ground state, with core levels and field gradients, in VASP, 2 runs (176 to 177 atoms): 661 to 694 s each on 16 vCPUs (Intel Xeon).", "r²SCAN single point with a core hole, and its absorption at that density, in VASP, 2 runs (176 to 177 atoms): 2,107 to 2,490 s each on 16 vCPUs (Intel Xeon).", "r²SCAN single point with half a core hole, and its absorption at that density, in VASP, 2 runs (176 to 177 atoms): 1,543 to 2,041 s each on 16 vCPUs (AMD EPYC, Intel Xeon).", "LAK single point with a core hole, and its absorption at that density, in VASP, 2 runs (176 to 177 atoms): 2,761 to 3,114 s each on 16 vCPUs (AMD EPYC, Intel Xeon).", "LAK ground state, with core levels and field gradients, in VASP, 2 runs (176 to 177 atoms): 802 to 1,038 s each on 16 vCPUs (AMD EPYC)."]}